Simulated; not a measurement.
{"formula": "Sr3La(CN2)2F5", "space_group": "Cm", "property": "refractive index and optical absorption", "method": {"name": "r²SCAN by independent particles, moved to HSE06's gap, without excitons, local fields, phonons or spin–orbit coupling", "program": "dft", "known_error": "In our tests on 54 crystals with direct gaps over 1.2 eV, it missed the refractive index measured below the gap by 3% on average, while Abbe numbers were about a quarter too high, and absorption near the edge was often only half the measured."}, "notes": ["Local fields, which are strong in a molecule or a molecular ion, would lower the index most along its bonds, and can halve the birefringence. r²SCAN misplaces the f levels of La, so the transitions from or to them are unreliable.", "The onsets rest on HSE06's gap, which is too narrow in such halides, and leave out excitons, which lower a real edge and so take back part of that error. In our tests on five, that gap lay from 1.5 eV under the measured edge of absorption to 0.3 above it.", "Coordinates of k are in the reciprocal axes of the conventional cell.", "The remaining notes are on the crystal's structure and ground state.", "The gap in r²SCAN is typically 20 to 30% too narrow, by our tests."], "values": {"refractive_index_at_long_wavelengths": 1.75, "electronic_permittivity": 3.06, "refractive_index_at_589_nm": 1.77, "refractive_index_at_589_nm_by_polarisation": {"at 10° from a": 1.65, "at 40° from c": 1.75, "along b": 1.91}, "birefringence_at_long_wavelengths": 0.235, "birefringence_at_589_nm": 0.257, "abbe_number": 43, "onset_of_direct_absorption_at_1_per_μm_eV": 5.68, "onset_above_band_gap_eV": 0.2, "onset_of_direct_absorption_at_10_per_μm_eV": 5.83, "direct_absorption_at_589_nm_per_μm": 0, "efficiency_of_an_ideal_solar_cell_0.5_μm_thick_by_direct_absorption_percent": 0.0}, "structure": {"cell": {"a": 6.573, "b": 11.541, "c": 6.548, "beta": 119.81}, "sites": [["Sr", "2a", 0, 0, 0], ["Sr", "4b", 0.1735, 0.3418, 0.3314], ["La", "2a", 0.3319, 0, 0.6646], ["C", "4b", 0.1861, 0.2486, 0.8235], ["N", "4b", 0.1132, 0.3363, 0.7015], ["N", "4b", 0.2604, 0.1604, 0.9427], ["F", "2a", 0.4129, 0, 0.3367], ["F", "2a", 0.6592, 0, 0.0682], ["F", "2a", 0.924, 0, 0.5884], ["F", "4b", 0.061, 0.1383, 0.336]], "relaxed_in": "r²SCAN", "starting_structure": "a calculated one from the Materials Project"}, "ground_state": {"method": "r²SCAN", "program": "dft", "energy_above_hull_meV_per_atom": 0, "magnetic_order": "none"}, "notes_on_the_results": {"notes": ["Every transition is moved up by 1.25 eV, which makes the least direct gap 5.65 eV, as in HSE06. The band gap in HSE06 is 5.48 eV, and without phonons nothing is absorbed between the two.", "The transition across r²SCAN's least direct gap, at the zone-boundary point k = (0, 1, 0.5), is weak: its Kane energy 2|p|²/m is 0.09 eV, as a mean over polarisations. The first transition at that point whose mean Kane energy is 1 eV or more lies 1.59 eV higher.", "Some polarisation reaches 1 per μm at 5.65 eV, and at 5.74 eV all of them do, a spread of 0.09 eV. The first polarisation lies at 10° from a and the last nearly perpendicular to the ab plane, 83° apart.", "Up to 13 eV, the mean ε₂, smoothed, has peaks of 2.4 at 6.0 eV, 5.3 at 7.4 eV and 3.3 at 12.4 eV."]}, "run_times": {"this_property": ["HSE06 single point with band energies (15 atoms, 3×3×3 k-mesh, bands at 5 k-points): 17 s on 16 vCPUs (AMD EPYC).", "r²SCAN single point with independent-particle optics, 2 runs (15 atoms, 90 k-points): 32 s (1 k-point for the optics, 54 empty bands) and 7.6 min (74 empty bands) on 4 vCPUs (AMD EPYC).", "Together these used 37 vCPU-minutes."]}}